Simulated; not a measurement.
{"formula": "Cu2NiSe4", "space_group": "P-1", "property": "magnetic ordering temperature, exchange couplings and magnons", "method": {"name": "r²SCAN linear response, with a classical Monte Carlo", "program": "The DFT code and UppASD 6.0.2"}, "notes": ["The spins are turned slightly, with all the electrons free to relax, and the energy is mapped on E = −Σ J e·e over pairs of unit vectors, so a positive J favours parallel spins.", "The model leaves out anisotropy, which can hold a collinear order against a small gain.", "The Curie–Weiss temperature is much rougher than an ordering temperature, and can have the wrong sign where couplings compete.", "A coupling's neighbours are the number of such pairs that an atom of its first site has, on average.", "The remaining notes are on the crystal's structure and ground state.", "Without a U, r²SCAN can turn an insulating sulfide or selenide with moments into a metal, as r²SCAN did GaV₄S₈ in our tests, though most such metals had no gap in HSE06 either.", "r²SCAN can give a metal moments that are too large, or that the real one lacks, and can choose the wrong order."], "caution": "Some of these results are doubtful; see the notes after them.", "values": {"curie_temperature_K": null, "mean_field_temperature_K": null, "curie_weiss_temperature_K": 93, "model_keeps_the_order": false, "magnon_bandwidth_meV": null, "mean_spins_with_what_they_induce_μB": {"Ni": 0.63}, "chief_couplings": [{"pair": "Ni–Ni", "distance_Å": 3.84, "neighbours": 2, "J_meV": -4.3}, {"pair": "Ni–Ni", "distance_Å": 6.0, "neighbours": 2, "J_meV": 4.4}, {"pair": "Ni–Ni", "distance_Å": 6.08, "neighbours": 2, "J_meV": 0.7}, {"pair": "Ni–Ni", "distance_Å": 6.87, "neighbours": 2, "J_meV": 2.8}, {"pair": "Ni–Ni", "distance_Å": 7.32, "neighbours": 2, "J_meV": 1.0}, {"pair": "Ni–Ni", "distance_Å": 7.76, "neighbours": 2, "J_meV": 11.5}, {"pair": "Ni–Ni", "distance_Å": 10.68, "neighbours": 2, "J_meV": -1.2}]}, "structure": {"cell": {"a": 3.841, "b": 5.999, "c": 6.084, "alpha": 66.37, "beta": 84.37, "gamma": 78.08}, "sites": [["Cu", "2i", 0.3986, 0.4231, 0.332], ["Ni", "1a", 0, 0, 0], ["Se", "2i", 0.0543, 0.7887, 0.4339], ["Se", "2i", 0.4246, 0.254, 0.023]], "relaxed_in": "r²SCAN", "starting_structure": "a calculated one from the Alexandria database"}, "ground_state": {"method": "r²SCAN", "program": "dft", "energy_above_hull_meV_per_atom": 64, "magnetic_order": "ferromagnetic", "kind_of_order_is_decided_in_this_method": false}, "notes_on_the_results": {"notes": ["In this calculation it is a metal.", "All of one atom's couplings add up to: Ni +24.1 meV. The model fades them out between 12 and 24 Å, and each sum is of the faded ones, though the chief couplings are given whole. Couplings that aren't listed change these sums markedly.", "Cooled in UppASD, the model ends in a spiral with a period of about 7.8 Å, 6.4 meV per spin below this order. That gain is 34.5% of the cooled state's energy. In that state the Ni–Ni pairs at 3.84 Å that are parallel in this order have a mean cosine of −0.50, and the Ni–Ni pairs at 6.00 Å that are parallel in this order have a mean cosine of −0.31.", "In a classical Monte Carlo (UppASD) the cooled state orders at 91 K, against 142 K in mean field. Since that state isn't the collinear order that was calculated, neither of its temperatures is given as a value. Couplings from small turns may not hold so far from the calculated order, so they suggest only that turning some spins would lower it. Moments this small change their size as they turn, which the model leaves out, so the temperatures may be wrong by a factor of two or more.", "The response is on a k-mesh of 728 points, with a smearing of 0.1 eV.", "A metal's distant couplings converge slowly. In our test on 142 metals of up to 16 atoms, by the force theorem, a k-mesh 1.5 times as fine, with the couplings faded out by 36 Å, changed the mean-field temperature by a median 1%. It changed those stiffnesses and magnon speeds that we would give as values by a median 3%, and one in ten by over 14%, and it reversed the order's stability against small turns in 9 of the metals.", "The remaining notes are on the crystal's structure and ground state.", "Started from a learned potential's guess instead, DFT relaxes the crystal into another form, with space group P2/m and 18.74 Å³ per atom, which is 22 meV per atom lower, and which the energy above the hull doesn't count.", "The magnetic order is undecided, since the lowest states are too close to rank with confidence."]}, "run_times": {"this_property": ["r²SCAN single point (7 atoms, 140 k-points, spin-polarised, light settings): 28 s on 4 vCPUs (AMD EPYC).", "r²SCAN single point with exchange couplings (7 atoms, 728 k-points, spin-polarised): 7.8 min on 16 vCPUs (Intel Xeon).", "UppASD, classical Heisenberg Monte Carlo temperature scan with the model's ground state (1 spin and 237 couplings per cell, supercells of some thousands of spins): 8.6 min on 2 vCPUs (AMD EPYC).", "Together these used 2.4 vCPU-hours."]}}